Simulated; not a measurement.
{"formula": "Cd4As2Br3", "space_group": "Pa-3", "property": "the band gap as a Kohn–Sham gap plus an explicit derivative discontinuity", "method": {"name": "the GLLB-SC potential, starting from the crystal as relaxed in r²SCAN+rVV10", "program": "GPAW 26.7.0", "run_in": "GLLB-SC", "in_general": "Kuisma and colleagues' potential (2010) models exact exchange, and jumps when an electron is added. It runs self-consistently on the ground state's structure, in any antiferromagnetic order, without spin–orbit coupling. Against measured gaps (Tran and Blaha's list, 2017), at measured cells, ours err by 0.35 eV without bias for 29 common s–p semiconductors. They average 0.8 eV too high for 19 wide-gap insulators, and 0.9 too low for four copper(I) compounds. GPAW gives the levels and the discontinuity, and our own scripts find the band edges. Any check in JDFTx uses pseudopotentials from an atomic solver of our own, since it can't read GPAW's files."}, "structure": {"cell": {"a": 12.62}, "sites": [["Cd", "8c", 0.2186, 0.2186, 0.2186], ["Cd", "24d", 0.0139, 0.7485, 0.4742], ["As", "8c", 0.101, 0.101, 0.101], ["As", "8c", 0.4453, 0.4453, 0.4453], ["Br", "24d", 0.0679, 0.7389, 0.6888]], "relaxed_in": "r²SCAN+rVV10", "starting_structure": "a measured one from the Crystallography Open Database"}, "values": {"band_gap_in_GLLB-SC_in_eV": 2.01, "excess_of_the_least_direct_gap_over_the_band_gap_in_GLLB-SC_in_eV": 0}, "notes_on_the_results": {"notes": ["Band gap in GLLB-SC, by GPAW, on the structure that r²SCAN+rVV10 gave: 2.01 eV, direct, at Γ.", "The Kohn–Sham levels lie 1.41 eV apart, and the derivative discontinuity raises the empty ones by 0.60 eV.", "Band gap in r²SCAN+rVV10 itself, by our DFT code in the ground state: 1.45 eV, direct, at Γ."]}, "run_times": {"this_calculation": ["GPAW, GLLB-SC ground state and band-edge search (72 atoms, 2×2×2 k-mesh): 4.6 h on 16 vCPUs (AMD EPYC)."]}}